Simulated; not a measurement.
{"film": "amorphous In–Ga–Zn oxide (In:Ga:Zn = 1:3:2)", "defect": "an oxygen vacancy", "method": "Plane-wave PAW DFT in VASP 6.6.1, with the potentials In_d, Ga_d_GW, Zn, O and H, at 450 eV, in a periodic amorphous cell of about 72 metal atoms, made self-consistent at the one k-point (¼, ¼, ¼). Each run begins with a rough one in PBEsol, which in a charged cell gives a BRMIX warning, as it starts from neutral atoms. Every run is a single point at a structure that r²SCAN relaxed in our DFT code, in a cell that a learned potential had quenched. A defect's structure is a minimum from a search about one site. It needn't be the lowest there, nor its charge the stable one. The cell has one defect for about 100 O, and a uniform background cancels any charge. Its O are matched to the perfect film's by the least movement, which also names any vacant site, and a distance from the defect is from the nearest of that site and its H. The O K edge is the absorption of X-rays by one O's 1s electron, in the dipole approximation, as the mean of three polarisations. The cell is made self-consistent, without spin, with a whole 1s electron or half of one taken from that O and from the cell, in the meta-GGA r²SCAN or LAK. With that density held, the empty levels are found at four special k-points. A line's energy is its level, plus the cost in total energy of the whole hole in the same functional, plus one constant for each method, which puts crystalline ZnO's highest peak at 537.6 eV, the median of seven published spectra, which span 1.1 eV. Lines are Gaussians, 1 eV wide at half height, and there are no vibrations or excitations of a second electron. Everything is for 528 to 548 eV. The edge is where the cross-section first reaches 0.25 Mb, the mean energy is weighted by it, and a peak is a maximum that stands out by 3% of the highest. An initial-state shift is the depth of r²SCAN's 1s level with no hole, less the mean in the perfect cell. For that, the levels of the half of the atoms that lie furthest from the defect are aligned with the perfect cell's. The O is the hydroxyl's, or at a vacancy the one within 4 Å whose level the vacancy changes most, up or down. It's compared with the O at the same site of the perfect film. A film's spectrum would be the mean over all its O. The initial-state shifts aren't corrected for the charged defect's periodic images or background. In, Ga and Zn count as bonded to O within 2.65, 2.35 and 2.5 Å, and to H within 2.45, 2.2 and 2.25, and H to O within 1.3.", "film's_making": "The film is modelled by 8 cubic, periodic and stoichiometric cells of 168 atoms, with no surface and no hydrogen of their own. A learned potential cooled each from a melt, at 10 K/ps from 1,900 to 700 K, at no pressure. r²SCAN relaxed the cells to zero pressure, though a cube keeps a shear stress of about 1 GPa, and aged them: it put a vacancy (neutral, and +2) or a proton at each O, or a hydride beside each metal atom, relaxed, undid that and relaxed again, and kept any form that was over 0.04 eV lower with no O–O or metal–metal bond. A wider search can still find lower ones. A sputtered or ALD film isn't made so, and its structure may differ.", "known_errors": "At three sites in r²SCAN with a whole hole, a 3×3×3 mesh in place of the four k-points changed the cross-section by 1% on average, and moved the edge and peaks by at most 0.1 eV, though a faint peak can come or go. No larger cell was tried, and no second code has repeated a spectrum.", "lab_check": "Six measured peaks of crystalline β-Ga₂O₃, In₂O₃ and Mg(OH)₂ were compared with our nearest ones. On the scale that we had fixed beforehand, from the highest peaks of ZnO and MgO, r²SCAN's with a whole hole were 1.0 eV off on average, or 30% of the peaks' spacing, which misses our bar of 15%. That matched different peaks of MgO, so after seeing the spectra we set the scale here on ZnO alone. On it the miss is 0.5 eV (15%) with a whole hole in either functional, which is no fresh test. Half a hole does as well on the oxides, but gives no separate first peak in the hydroxide. The heights weren't checked, and we found no measured spectrum of a film like these or of a defect.", "series": "O K edges: oxygen vacancies in amorphous In–Ga–Zn oxide (In:Ga:Zn = 1:3:2)", "cell": {"name": "cell 8, site 108", "atoms_with_no_defect": "In12 Ga36 Zn24 O96", "side_Å": 12.84, "film's_density_g/cm³": 5.48}, "charge": "+2", "metals_about_the_vacant_site_in_the_perfect_film": "InGa2Zn", "atoms_within_4_Å_of_the_defect_or_described_below,_by_their_numbers_in_this_cell,_xyz_in_Å": "the vacant site: 0.00 0.00 0.00; O 164: -0.70 1.24 -0.72; In 2: 0.99 1.89 0.25; Zn 56: 1.79 -0.95 -1.11; Ga 25: -0.43 -0.57 2.27; O 83: -1.97 -0.68 1.19; O 92: 0.75 0.81 2.15; Ga 34: -2.27 0.84 0.19; O 94: 0.18 -2.09 1.43; In 1: -1.09 -2.54 -0.27; O 121: 1.10 0.16 -2.68; O 107: 2.72 -0.84 0.60; O 125: 0.70 -2.48 -1.38; Zn 63: -0.36 1.53 -2.64; O 143: -1.76 -1.72 -2.13; Ga 43: 2.00 -2.31 1.50; O 122: -2.34 2.20 1.40; O 82: 3.07 1.87 0.85; O 72: -3.59 0.40 -1.01; O 141: 1.85 3.01 -1.31; O 78: 0.46 3.40 1.58; In 0: 0.05 -1.77 -3.37", "about_this_form": ["A wider search in r²SCAN has since found a lower form at this site and charge."], "O": "atom 83", "is": "the most changed O within 4 Å", "neighbours_(and_how_many_O_each_metal_has)": "Ga at 1.84 Å (4 O), Ga at 1.88 Å (4 O), Ga at 1.98 Å (5 O), In at 2.53 Å (6 O)", "from_the_defect_Å": 2.4, "in_the_perfect_film": "Ga at 1.88 Å (5 O), Ga at 1.92 Å (5 O), Ga at 1.93 Å (5 O), In at 2.39 Å (6 O)", "moved_from_there_Å": 0.15, "initial-state_shift_in_r²SCAN_eV": 0.72, "of_which_the_change_from_the_perfect_film_eV": 0.68, "absorption_in_the_perfect_film": {"cross-section_in_Mb_at_every_0.5_eV_from_528_eV": {"r²SCAN, whole hole": "0.00 0.00 0.00 0.00 0.00 0.00 0.00 0.02 0.07 0.17 0.34 0.62 1.03 1.26 1.10 0.77 0.62 0.56 0.55 0.61 0.66 0.66 0.59 0.52 0.56 0.63 0.69 0.76 0.75 0.76 0.84 0.86 0.76 0.58 0.44 0.40 0.38 0.37 0.35 0.31 0.30", "r²SCAN, half a hole": "0.00 0.00 0.00 0.00 0.00 0.00 0.02 0.05 0.11 0.20 0.31 0.52 0.90 1.16 1.09 0.93 0.78 0.66 0.65 0.67 0.69 0.70 0.62 0.59 0.62 0.69 0.81 0.87 0.86 0.88 0.95 1.06 1.04 0.78 0.61 0.54 0.51 0.47 0.41 0.38 0.38", "LAK, whole hole": "0.00 0.00 0.00 0.00 0.00 0.00 0.00 0.02 0.08 0.19 0.36 0.65 1.04 1.19 0.96 0.70 0.61 0.57 0.55 0.59 0.63 0.62 0.55 0.49 0.53 0.60 0.65 0.71 0.72 0.73 0.79 0.83 0.77 0.60 0.44 0.40 0.38 0.37 0.33 0.30 0.29"}, "peaks_in_eV_(and_Mb)": {"r²SCAN, whole hole": "534.5 (1.26), 538.2 (0.66), 543.3 (0.86)", "r²SCAN, half a hole": "534.6 (1.17), 538.3 (0.71), 543.7 (1.09)", "LAK, whole hole": "534.4 (1.19), 538.1 (0.63), 543.5 (0.83)"}, "edge_eV": {"r²SCAN, whole hole": 532.75, "r²SCAN, half a hole": 532.74, "LAK, whole hole": 532.69}, "mean_energy_eV": {"r²SCAN, whole hole": 539.52, "r²SCAN, half a hole": 539.9, "LAK, whole hole": 539.52}}, "absorption_with_the_defect": {"cross-section_in_Mb_at_every_0.5_eV_from_528_eV": {"r²SCAN, whole hole": "0.00 0.00 0.00 0.00 0.00 0.00 0.00 0.00 0.02 0.07 0.19 0.39 0.72 1.13 1.38 1.24 0.92 0.82 0.83 0.88 1.01 0.95 0.68 0.49 0.47 0.51 0.54 0.56 0.61 0.66 0.65 0.53 0.39 0.31 0.30 0.32 0.32 0.30 0.30 0.32 0.33", "r²SCAN, half a hole": "0.00 0.00 0.00 0.00 0.00 0.00 0.00 0.01 0.05 0.11 0.20 0.31 0.50 0.85 1.22 1.21 1.01 0.93 0.88 0.99 1.25 1.21 0.87 0.69 0.66 0.67 0.70 0.74 0.77 0.80 0.80 0.68 0.52 0.43 0.40 0.41 0.37 0.36 0.37 0.37 0.39", "LAK, whole hole": "0.00 0.00 0.00 0.00 0.00 0.00 0.00 0.00 0.02 0.08 0.21 0.43 0.75 1.13 1.32 1.12 0.86 0.80 0.82 0.86 0.97 0.89 0.64 0.48 0.45 0.48 0.51 0.54 0.58 0.62 0.62 0.52 0.39 0.32 0.31 0.32 0.32 0.29 0.30 0.31 0.32"}, "peaks_in_eV_(and_Mb)": {"r²SCAN, whole hole": "535.1 (1.39), 538.1 (1.02), 542.7 (0.67)", "r²SCAN, half a hole": "535.2 (1.27), 538.2 (1.29), 542.8 (0.81)", "LAK, whole hole": "535.0 (1.32), 538.1 (0.98), 542.7 (0.63)"}, "edge_eV": {"r²SCAN, whole hole": 533.18, "r²SCAN, half a hole": 533.27, "LAK, whole hole": 533.11}, "mean_energy_eV": {"r²SCAN, whole hole": 539.01, "r²SCAN, half a hole": 539.46, "LAK, whole hole": 538.99}}, "change_from_the_perfect_film_eV": {"edge": {"r²SCAN, whole hole": 0.43, "r²SCAN, half a hole": 0.53, "LAK, whole hole": 0.41}, "mean energy": {"r²SCAN, whole hole": -0.51, "r²SCAN, half a hole": -0.44, "LAK, whole hole": -0.53}}, "run_times": ["r²SCAN ground state, with core levels and field gradients, in VASP, 2 runs (167 to 168 atoms): 898 to 900 s each on 16 vCPUs (AMD EPYC, Intel Xeon).", "r²SCAN single point with a core hole, and its absorption at that density, in VASP, 2 runs (167 to 168 atoms): 2,573 to 3,172 s each on 16 vCPUs (AMD EPYC, Intel Xeon).", "r²SCAN single point with half a core hole, and its absorption at that density, in VASP, 2 runs (167 to 168 atoms): 2,258 to 2,308 s each on 16 vCPUs (Intel Xeon).", "LAK single point with a core hole, and its absorption at that density, in VASP, 2 runs (167 to 168 atoms): 2,571 to 2,574 s each on 16 vCPUs (AMD EPYC).", "LAK ground state, with core levels and field gradients, in VASP, 2 runs (167 to 168 atoms): 727 to 855 s each on 16 vCPUs (AMD EPYC, Intel Xeon)."]}